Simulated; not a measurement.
{"formula": "Ag2Cr2AsS6", "space_group": "C2/m", "property": "phonon spectrum", "method": {"name": "harmonic phonons by finite displacements in r²SCAN", "program": "Our DFT code for the forces and phonopy 4.13 for the interpolation, with our own scripts for the force constants and sums", "known_error": "In our tests of r²SCAN, 11 of 136 crystals with a measured structure had an imaginary mode, and in 7 crystals whose lowest mode was at 20i to 73i cm⁻¹, VASP's lay within 9 cm⁻¹ of it."}, "notes": ["The force constants are from frozen waves at 6 distinct wavevectors, on a superlattice that is at least 12 Å across.", "The zone's boundary is listed only where a wave doubles the cell.", "The dispersion's lines are in the reciprocal axes of the conventional cell, and run from Γ up to the wave that doubles the primitive cell. A point with * is interpolated, which is least sure for the lowest branches, and can make a real mode imaginary. Without the LO–TO splitting, its longitudinal modes may be too low at ζ = 0, and any interpolated point is less sure.", "A negative frequency is an imaginary one.", "Wavevectors q are in the reciprocal axes of the conventional cell. After ≡ comes the shortest equivalent one.", "The remaining notes are on the crystal's structure and ground state.", "r²SCAN can choose the wrong magnetic order, or give one to a crystal that really has none."], "caution": "Some of these results are doubtful; see the notes after them.", "values": {"has_imaginary_modes": true, "most_imaginary_frequency_cm-1": -13, "most_imaginary_at": "q = (0, 0, 1/2)", "highest_frequency_cm-1": 390, "optical_frequencies_at_gamma_cm-1": [10, 25, 40, 48, 121, 141, 163, 164, 182, 197, 219, 235, 243, 246, 248, 258, 260, 270, 272, 282, 287, 290, 297, 310, 316, 329, 332, 366, 368, 390], "frequencies_at_zone_boundary_cm-1": {"q = (0, 0, 1/2)": [-13, -7, 22, 29, 31, 45, 113, 120, 133, 149, 164, 184, 196, 213, 237, 244, 248, 251, 257, 260, 266, 272, 274, 282, 284, 296, 313, 319, 328, 351, 352, 381, 390], "q = (1, 0, 0) ≡ (0, 1, 0)": [-6, 18, 30, 49, 62, 74, 111, 135, 145, 147, 160, 172, 189, 201, 205, 220, 241, 253, 260, 263, 277, 277, 285, 288, 295, 307, 329, 331, 334, 345, 362, 366, 376], "q = (1/2, 1/2, 1/2)": [13, 21, 29, 46, 83, 99, 110, 124, 137, 145, 147, 165, 185, 212, 217, 230, 239, 250, 258, 267, 268, 271, 285, 298, 298, 307, 312, 328, 329, 350, 357, 373, 375], "q = (1/2, 1/2, 0)": [14, 17, 31, 48, 75, 91, 114, 135, 146, 148, 150, 167, 181, 201, 218, 227, 238, 253, 256, 268, 269, 274, 286, 293, 296, 308, 309, 326, 334, 360, 361, 370, 372], "q = (1, 0, 1/2) ≡ (0, 1, 1/2)": [22, 23, 29, 48, 103, 116, 122, 125, 136, 144, 146, 168, 177, 186, 202, 218, 233, 255, 261, 264, 273, 279, 285, 288, 301, 303, 322, 328, 332, 359, 360, 362, 375]}, "dispersion_cm-1": {"(ζ, 0, 0)": {"ζ = 0": [0, 0, 0, 10, 25, 39, 48, 121, 141, 163, 164, 182, 197, 219, 235, 243, 246, 248, 258, 260, 270, 272, 282, 287, 290, 297, 310, 316, 329, 332, 366, 368, 390], "ζ = 1/2*": [15, 16, 31, 48, 73, 106, 114, 122, 139, 147, 157, 174, 177, 213, 223, 229, 234, 240, 253, 262, 266, 277, 287, 296, 297, 303, 309, 323, 341, 360, 363, 367, 376], "ζ = 1": [-6, 18, 30, 49, 62, 74, 111, 135, 145, 147, 160, 172, 189, 201, 205, 220, 241, 253, 260, 263, 277, 277, 285, 288, 295, 307, 329, 331, 334, 345, 362, 366, 376]}, "(0, ζ, 0)": {"ζ = 0": [0, 0, 0, 10, 25, 39, 48, 121, 141, 163, 164, 182, 197, 219, 235, 243, 246, 248, 258, 260, 270, 272, 282, 287, 290, 297, 310, 316, 329, 332, 366, 368, 390], "ζ = 1/3*": [-12, 11, 20, 30, 47, 52, 74, 114, 147, 151, 170, 183, 186, 209, 226, 234, 246, 252, 259, 267, 271, 279, 284, 291, 293, 303, 309, 319, 327, 334, 365, 368, 386], "ζ = 1/2*": [-8, 11, 24, 31, 48, 73, 104, 107, 144, 151, 167, 171, 190, 203, 219, 229, 245, 256, 259, 265, 276, 282, 283, 288, 293, 309, 315, 323, 326, 336, 364, 368, 382], "ζ = 1": [-6, 18, 30, 49, 62, 74, 111, 135, 145, 147, 160, 172, 189, 201, 205, 220, 241, 253, 260, 263, 277, 277, 285, 288, 295, 307, 329, 331, 334, 345, 362, 366, 376]}, "(0, 0, ζ)": {"ζ = 0": [0, 0, 0, 10, 25, 39, 48, 121, 141, 163, 164, 182, 197, 219, 235, 243, 246, 248, 258, 260, 270, 272, 282, 287, 290, 297, 310, 316, 329, 332, 366, 368, 390], "ζ = 1/4*": [-10, 2, 16, 26, 36, 46, 69, 120, 142, 158, 163, 184, 197, 216, 236, 244, 247, 249, 259, 259, 269, 271, 280, 281, 288, 296, 312, 318, 328, 338, 363, 374, 390], "ζ = 1/2": [-13, -7, 22, 29, 31, 45, 113, 120, 133, 149, 164, 184, 196, 213, 237, 244, 248, 251, 257, 260, 266, 272, 274, 282, 284, 296, 313, 319, 328, 351, 352, 381, 390]}}, "density_of_states": {"bin_width_cm-1": 20, "percent_of_modes": [4, 5, 4, 2, 2, 4, 4, 6, 5, 3, 4, 6, 8, 8, 9, 7, 5, 4, 8, 1], "percent_imaginary": 0.1}, "mean_frequency_cm-1": null, "zero_point_energy_meV_per_atom": null, "vibrational_entropy_J_per_K_mol_atoms": null, "isochoric_heat_capacity_J_per_K_mol_atoms": null}, "structure": {"cell": {"a": 6.128, "b": 10.544, "c": 6.986, "beta": 92.98}, "sites": [["Ag", "4g", 0, 0.1484, 0], ["Cr", "4h", 0, 0.3384, 0.5], ["As", "2c", 0, 0, 0.5], ["S", "4i", 0.3484, 0, 0.6888], ["S", "8j", 0.1605, 0.1715, 0.3155]], "relaxed_in": "r²SCAN", "starting_structure": "a calculated one from the Alexandria database"}, "ground_state": {"method": "r²SCAN", "program": "our DFT code", "energy_above_hull_meV_per_atom": 38, "magnetic_order": "antiferromagnetic"}, "notes_on_the_results": {"notes": ["No Born charges could be had, so the LO–TO splitting is left out near Γ, and the top of each band of modes may be too low. So may the highest frequency, and any gap between the bands may be too wide or not be real.", "There are imaginary modes at 2 of the 6 wavevectors that were calculated. The lowest calculated mode is 13i cm⁻¹ at q = (0, 0, 1/2). It has 53% of its kinetic energy on Ag, 23% on S, 12% on As and 12% on Cr. Ag moves furthest. So the crystal would probably distort at 0 K, unless zero-point motion prevents it. Heat can make such a structure stable, which harmonic phonons can't show.", "The sums over the modes don't count as values, since they need every mode to be real. With every imaginary mode taken as a real one of the same size, the sums over the zone give a mean frequency of 215 cm⁻¹, a zero-point energy of 40.0 meV per atom, and at 298 K an entropy of 31.5 and a heat capacity of 22.4 J/(K·mol of atoms).", "The forces are those of its calculated antiferromagnetic order at 0 K.", "The remaining notes are on the crystal's structure and ground state.", "Without a U, the gap in r²SCAN of a compound with moments on an open d shell can be several times too narrow."]}, "run_times": {"this_property": ["Our DFT code, r²SCAN single point, 90 runs (spin-polarised): from 37 s (22 atoms, 128 k-points) to 4.3 min (44 atoms, 64 k-points) on 16 vCPUs (AMD EPYC), summing to 3.6 h.", "Our DFT code, PBEsol+U single point, 12 runs (22 atoms, spin-polarised): from 13 s (12 k-points, light settings) to 42 s (24 k-points) on 4 vCPUs (AMD EPYC), summing to 4.8 min.", "Our DFT code, PBEsol+U single point (22 atoms, 256 k-points, spin-polarised): 40 s on 16 vCPUs (AMD EPYC).", "Our DFT code, PBEsol+U search for the lowest filling of the orbitals, 2 runs (22 atoms, 9 k-points, spin-polarised, light settings): 8 to 12 s each on 4 vCPUs (AMD EPYC).", "Our DFT code, PBEsol+U relaxation, 2 runs (22 atoms, spin-polarised): 31 s (108 k-points, 2 steps) and 42 s (50 k-points, 11 steps) on 16 vCPUs (AMD EPYC).", "Our DFT code, PBEsol+U single point with band energies, 3 runs (22 atoms, 256 k-points, spin-polarised): from 36 s (bands at 17 k-points) to 88 s (bands at 206 k-points) on 16 vCPUs (AMD EPYC), summing to 2.9 min.", "phonopy, phonon spectrum and thermal properties from given force constants (11 atoms): 2 s on 4 vCPUs (AMD EPYC).", "phonopy, phonon density of states from given force constants (11 atoms): 2 s on 4 vCPUs (AMD EPYC).", "phonopy, phonon dispersion from given force constants (11 atoms): 2 s on 4 vCPUs (AMD EPYC).", "Together these used 59 vCPU-hours."]}}